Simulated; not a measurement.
{"formula": "Cs3LiCu2Br8", "space_group": "C2/m", "property": "relaxed structure and formation energy", "method": {"name": "r²SCAN+U+rVV10 (U = 3 eV on Cu)", "program": "dft", "known_error": "On oxides, oxysalts and halides of mono- and divalent Cu in our tests, each left out of the fit of its elements' energies, it missed measured formation enthalpies by 0.02 eV per atom on average. Its competing phases and elements may have used any of our builds. Put on one zero, their energies agreed within 0.13 meV per atom in nine of ten, but about one magnetic run in fifty ended in another state."}, "notes": ["A learned potential took the relaxation's first steps, and DFT finished it. No distortion of lower symmetry was looked for, except any that an order of spins or orbitals brings, so the crystal may be unstable against one.", "The hull is built from a list of measured and predicted phases of these elements, in the same method. Most of those were relaxed by a learned potential and then loosely by DFT, which in a few left the potential's cell as it was.", "The energies of the metals with a U, and of O₂, F₂ and Cl₂, each have a shift that is fitted to measured formation enthalpies.", "A label such as Cs1 counts that element's sites, in the structure's order.", "The formation energy is relative to bcc Cs, bcc Li, Cu's fitted energy and solid Br₂.", "Our list of phases has no other structure of this formula, so none was compared.", "Its gap is called direct or indirect in the zone of the magnetic cell, which is twice as large as the crystal's primitive cell and folds its bands.", "In our tests on five chlorides and bromides, the gap in r²SCAN with a U was up to 1.5 eV too narrow.", "r²SCAN+U+rVV10 can choose the wrong magnetic order, or give one to a crystal that really has none.", "With a U, an order of the d orbitals can distort a crystal far more than it really does."], "caution": "Some of these results are doubtful; see the notes after them.", "values": {"formation_energy_eV_per_atom": -1.294, "energy_above_hull_meV_per_atom": 52, "band_gap_eV": 0.46, "gap_is_direct": true, "least_direct_gap_eV": 0.46, "density_g_per_cm3": 4.16, "volume_Å3_per_atom": 33.39, "magnetic_order": "antiferromagnetic", "kind_of_order_is_decided_in_this_method": true, "net_moment_μB_per_formula_unit": 0.0, "dimensions_of_bonding": 3, "is_polar": false, "nearest_neighbours_Å": {"Cu–Br": 2.31, "Li–Br": 2.7, "Cs–Br": 3.49}, "neighbours": {"Cs1": "12 Br at 3.67 to 4.36 Å", "Cs2": "10 Br at 3.49 to 3.84 Å", "Li": "6 Br (2 at 2.70 and 4 at 2.75 Å) [LiBr₆ octahedron, angles 81 to 99°]", "Cu": "4 Br (1 at 2.31, 1 at 2.37 and 2 at 2.41 Å) [CuBr₄ tetrahedron, angles 102 to 130°]", "Br1 and Br3": "1 Cu at 2.37 to 2.41 Å, 1 Li at 2.70 to 2.75 Å and 4 Cs at 3.61 to 3.84 Å", "Br2": "1 Cu at 2.31 Å and 4 Cs (1 at 3.49, 2 at 4.29 and 1 at 4.36 Å)"}, "shortest_distances_of_other_pairs_Å": {"Cs–Cu": 3.98}, "lowest_mixture_of_other_formulas": [{"formula": "CsCuBr3", "space_group": "C222_1", "share_of_atoms": 0.714, "formation_energy_eV_per_atom": -1.125, "structure_is_from": "the Materials Project"}, {"formula": "Cs3Li2Br5", "space_group": "Imm2", "share_of_atoms": 0.238, "formation_energy_eV_per_atom": -1.931, "structure_is_from": "the Materials Project"}, {"formula": "LiBr", "space_group": "Fm-3m", "share_of_atoms": 0.048, "formation_energy_eV_per_atom": -1.736, "structure_is_from": "the Materials Project"}], "energy_above_that_mixture_meV_per_atom": 52}, "structure": {"cell": {"a": 12.648, "b": 7.626, "c": 9.737, "beta": 95.52}, "sites": [["Cs", "2a", 0, 0, 0], ["Cs", "4i", 0.3506, 0, 0.6356], ["Li", "2c", 0, 0, 0.5], ["Cu", "4i", 0.3189, 0, 0.2248], ["Br", "4i", 0.1599, 0, 0.3351], ["Br", "4i", 0.3443, 0, 0.9928], ["Br", "8j", 0.0964, 0.2344, 0.6863]], "relaxed_in": "r²SCAN+U+rVV10 (U = 3 eV on Cu)", "before_relaxation": {"source": "a calculated one from the Alexandria database", "space_group": "P-3m1", "cell": {"a": 7.581, "c": 10.124}, "sites": [["Cs", "1a", 0, 0, 0], ["Cs", "2d", "1/3", "2/3", 0.3612], ["Li", "1b", 0, 0, 0.5], ["Cu", "2d", "1/3", "2/3", 0.771], ["Br", "2d", "1/3", "2/3", 0.0031], ["Br", "6i", 0.1634, 0.8366, 0.6745]]}}, "notes_on_the_results": {"notes": ["The crystal's relaxation began in space group P-3m1 with 14 atoms in the primitive cell, and didn't keep that symmetry.", "Through its 6 Br, Li shares corners with 6 Cu. Through its 4 Br, Cu shares corners with 3 Li. That count leaves out Cs.", "Occupations of the d shells' natural orbitals, out of 1 for each spin, with U = 3 eV on Cu: Cu, majority 1.00 × 4, 0.99 and minority 1.00 × 4, 0.54.", "The electrons with a U may settle in several states, and this is the lowest that a search found in this cell. The orbitals with a U have less symmetry than the starting structure, and the atoms were free to follow."]}, "run_times": {"relaxation_and_ground_state": ["The learned potential PET-MAD, first guess at the structure, which DFT may not use (14 atoms): 14 s on 4 vCPUs (Intel Xeon).", "r²SCAN+U+rVV10 single point, 9 runs (14 atoms): from 18 s (30 k-points, light settings) to 62 s (18 k-points, spin-polarised) on 4 vCPUs (Intel Xeon), summing to 5.6 min.", "r²SCAN+U+rVV10 single point, 25 runs (spin-polarised): from 6 s (28 atoms, 15 k-points, light settings) to 44 s (28 atoms, 32 k-points, light settings) on 16 vCPUs, summing to 7.3 min.", "r²SCAN+U+rVV10 search for the lowest filling of the orbitals, 3 runs (spin-polarised, light settings): from 85 s (28 atoms, 4 k-points) to 13 min (14 atoms, 9 k-points) on 4 vCPUs (Intel Xeon), summing to 17 min.", "r²SCAN+U+rVV10 relaxation, 2 runs (14 atoms, spin-polarised): 47 s (84 k-points, 11 steps) and 70 s (100 k-points, 7 steps) on 16 vCPUs (Intel Xeon).", "r²SCAN+U+rVV10 single point with band energies, 2 runs (28 atoms, 45 k-points, spin-polarised): 71 s (bands at 27 k-points) and 2.2 min (bands at 75 k-points) on 16 vCPUs (Intel Xeon).", "Together these used 4.9 vCPU-hours."]}}